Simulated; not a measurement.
{"stack": "monoclinic HfO₂(010) between W(110) electrodes", "model": "The clean cell has 243 atoms and an area of 107 Å², with sides of 10.6 and 10.2 Å. It repeats the electrode and the oxide with no vacuum, so it's a shorted capacitor with two interfaces, whose outer planes of metal are 21.1 Å apart. The electrode is 5 atomic planes of bcc W(110). It's strained by +1.9% and −1.6% in the plane, to fit the oxide, which has r²SCAN's lattice. The oxide has its exact formula, with no further oxygen for the electrode. From interface 1 to 2, its planes of 8 cations have 8, 16, 16, 16, 16, 16, 16 and 8 O atoms before, between and after them. The learned potential PET-MAD annealed its faces from 2200 K, with springs that kept the electrode whole and the layers from mixing. r²SCAN took the lowest of 3 such stacks, tried 14 local disturbances on it (none of the last round lowered it by over 0.06 eV), and relaxed its atoms and period. It is one model, and a real interface has many structures.", "method": "Plane-wave PAW DFT, with waves that fade out about a cutoff of 510 eV and end at 561, a shifted 2×2×1 k-mesh and 0.2 eV of Gaussian smearing, extrapolated to none. The meta-GGA r²SCAN relaxed all the atoms. The screened hybrid HSE06, the meta-GGA LAK and the GGA PBEsol are single points on its structures. Each functional's last run had a search for lower electronic states, and a free spin unless a note says otherwise. A hybrid gives the oxide the widest gap of these, and is the least suited to the metal. The edges of monoclinic HfO₂ are its own crystal's, unstrained, over the whole zone and with r²SCAN's shift from spin–orbit coupling. The edges are lined up by the potential at the oxide's inner atoms, and followed along its slope to 2 Å from the metal's outer plane.", "known_errors": "Against 10 measured barriers for electrons, in stacks with stoichiometric interfaces, HSE06 was 1.34 eV off on average (42% of their size), mostly too low. That failed our check, as it did no better between like cases than predicting no change. Against 8 measured barriers for electrons, in stacks with oxidised interfaces, HSE06 was 0.80 eV off on average (25% of their size), mostly too low. That failed our check, as it did no better between like cases than predicting no change. A defect's shift of the barrier had the measured sign in 9 of 9 cases in HSE06, as a median over sites, though 7 of those medians were under 0.1 eV. No formation energy or size of a shift was checked.", "barriers_from_the_fermi_level_eV": {"interface 1": {"electrons": {"HSE06": 1.43, "LAK": 1.17, "r²SCAN": 1.04, "PBEsol": 0.79}, "holes": {"HSE06": 4.25, "LAK": 3.63, "r²SCAN": 3.54, "PBEsol": 3.19}}, "interface 2": {"electrons": {"HSE06": 1.84, "LAK": 1.6, "r²SCAN": 1.45, "PBEsol": 1.17}, "holes": {"HSE06": 3.84, "LAK": 3.21, "r²SCAN": 3.14, "PBEsol": 2.8}}}, "rise_of_an_electron's_energy_towards_interface_2_eV_per_nm": {"HSE06": {"monoclinic HfO₂(010)": 0.24}, "LAK": {"monoclinic HfO₂(010)": 0.25}, "r²SCAN": {"monoclinic HfO₂(010)": 0.24}, "PBEsol": {"monoclinic HfO₂(010)": 0.22}}, "bader_electrons_gained_by_the_electrode_per_nm2_of_interface": {"HSE06": -1.69, "LAK": -1.64, "r²SCAN": -1.7, "PBEsol": -1.76}, "states_at_the_fermi_level_per_eV_and_oxide_atom_by_distance_from_interface_1": {"HSE06": {"3 Å": 0.112, "5 Å": 0.006, "8 Å": 0.0, "11 Å": 0.0, "13 Å": 0.0, "16 Å": 0.005, "18 Å": 0.084}, "LAK": {"3 Å": 0.124, "5 Å": 0.007, "8 Å": 0.0, "11 Å": 0.0, "13 Å": 0.0, "16 Å": 0.006, "18 Å": 0.109}, "r²SCAN": {"3 Å": 0.142, "5 Å": 0.009, "8 Å": 0.0, "11 Å": 0.0, "13 Å": 0.0, "16 Å": 0.008, "18 Å": 0.126}, "PBEsol": {"3 Å": 0.159, "5 Å": 0.011, "8 Å": 0.0, "11 Å": 0.0, "13 Å": 0.0, "16 Å": 0.01, "18 Å": 0.147}}, "atoms_with_over_0.2_muB": {"LAK": {"W65": -0.32, "W66": 0.31}}, "bonds_from_the_electrode_to_the_oxide_in_r²SCAN": {"interface 1": {"W–Hf": {"per_nm2": 6.6, "mean_angstrom": 3.27}, "W–O": {"per_nm2": 12.2, "mean_angstrom": 2.13}}, "interface 2": {"W–Hf": {"per_nm2": 4.7, "mean_angstrom": 3.08}, "W–O": {"per_nm2": 13.1, "mean_angstrom": 2.15}}}, "structure_in_r²SCAN": {"lattice_angstrom": [[10.59, 0.0, 0.0], [-1.682, 10.088, 0.0], [0.08, -0.716, 30.029]], "atoms_angstrom": ["W 9.15 10.80 -0.06", "W 9.36 13.52 -0.08", "W 9.68 16.26 0.05", "W 6.41 10.21 -0.09", "W 6.62 13.01 -0.09", "W 6.84 15.62 0.14", "W 7.19 18.25 -0.07", "W 3.65 9.43 -0.14", "W 3.87 12.34 0.09", "W 4.07 14.97 0.00", "W 4.46 17.65 0.02", "W 0.95 8.87 -0.05", "W 1.24 11.51 -0.15", "W 1.53 14.33 0.16", "W 1.65 16.96 0.09", "W 10.33 9.89 2.17", "W 10.57 12.57 2.19", "W 7.63 9.22 2.18", "W 7.87 11.91 2.15", "W 8.13 14.58 2.21", "W 8.38 17.29 2.23", "W 5.16 11.23 2.15", "W 5.41 13.93 2.24", "W 5.67 16.62 2.22", "W 2.42 10.56 2.17", "W 2.69 13.25 2.24", "W 2.98 15.94 2.27", "W 3.21 18.65 2.18", "W 0.23 15.26 2.25", "W 0.50 17.97 2.23", "W 9.10 10.90 4.43", "W 9.35 13.58 4.46", "W 9.61 16.29 4.47", "W 6.39 10.23 4.40", "W 6.65 12.91 4.42", "W 6.91 15.61 4.46", "W 7.16 18.30 4.43", "W 3.67 9.56 4.42", "W 3.93 12.24 4.43", "W 4.19 14.94 4.45", "W 4.45 17.64 4.43", "W 0.94 8.89 4.44", "W 1.21 11.57 4.44", "W 1.47 14.26 4.48", "W 1.73 16.96 4.46", "W 10.32 9.88 6.68", "W 10.57 12.59 6.75", "W 7.60 9.20 6.66", "W 7.89 11.89 6.64", "W 8.16 14.61 6.70", "W 8.37 17.27 6.71", "W 5.15 11.24 6.62", "W 5.43 13.93 6.67", "W 5.70 16.61 6.68", "W 2.44 10.57 6.65", "W 2.70 13.26 6.69", "W 2.98 15.96 6.66", "W 3.25 18.66 6.63", "W 0.22 15.25 6.71", "W 0.50 17.97 6.67", "W 8.96 10.84 8.86", "W 9.39 13.59 9.11", "W 9.55 16.32 8.99", "W 6.37 10.25 8.91", "W 6.68 12.95 8.72", "W 6.89 15.56 9.06", "W 7.13 18.28 8.96", "W 3.67 9.57 8.79", "W 3.96 12.22 8.89", "W 4.23 14.96 8.88", "W 4.42 17.61 8.86", "W 0.86 8.92 8.88", "W 1.28 11.59 8.92", "W 1.53 14.32 8.85", "W 1.67 16.98 8.72", "O 14.20 9.52 10.81", "O 8.98 11.97 10.56", "O 16.48 2.37 11.01", "O 12.90 3.04 10.30", "O 16.85 10.15 10.88", "O 11.51 10.22 10.61", "O 16.14 7.52 10.85", "O 15.11 4.78 10.56", "Hf 17.89 8.51 11.44", "Hf 12.55 8.66 11.56", "Hf 18.41 3.47 11.52", "Hf 14.56 2.94 11.59", "Hf 16.03 5.92 12.03", "Hf 10.73 5.73 11.93", "Hf 16.94 0.57 12.10", "Hf 11.58 0.75 11.95", "O 17.75 6.87 12.69", "O 12.42 6.85 12.50", "O 18.52 1.86 12.73", "O 13.25 1.79 12.67", "O 13.76 9.50 13.19", "O 8.51 9.51 12.88", "O 14.59 4.42 13.05", "O 9.22 4.41 12.79", "O 16.44 9.41 13.27", "O 11.16 9.38 13.09", "O 17.20 4.41 13.00", "O 11.82 4.51 13.12", "O 15.02 6.90 13.45", "O 9.80 6.87 13.32", "O 15.74 1.93 13.30", "O 10.67 1.81 13.45", "Hf 18.70 5.77 14.07", "Hf 13.30 5.78 14.07", "Hf 19.54 0.73 14.13", "Hf 14.17 0.73 14.19", "Hf 15.10 8.57 14.65", "Hf 9.84 8.55 14.54", "Hf 15.94 3.56 14.61", "Hf 10.69 3.51 14.55", "O 18.70 7.51 15.19", "O 13.33 7.50 15.23", "O 19.53 2.48 15.22", "O 14.25 2.48 15.28", "O 17.39 4.90 15.55", "O 12.11 4.91 15.62", "O 18.25 -0.11 15.68", "O 12.91 -0.14 15.61", "O 14.74 4.93 15.68", "O 9.46 4.92 15.60", "O 15.57 -0.12 15.74", "O 10.30 -0.14 15.63", "O 16.04 7.50 16.07", "O 10.73 7.50 16.03", "O 16.88 2.45 16.01", "O 11.58 2.47 16.04", "Hf 17.79 8.56 16.71", "Hf 12.46 8.56 16.75", "Hf 18.61 3.52 16.69", "Hf 13.31 3.54 16.74", "Hf 16.02 5.78 17.18", "Hf 10.73 5.77 17.14", "Hf 16.88 0.73 17.18", "Hf 11.56 0.74 17.16", "O 17.78 6.82 17.80", "O 12.46 6.83 17.83", "O 18.60 1.80 17.81", "O 13.29 1.78 17.82", "O 13.76 9.43 18.22", "O 8.47 9.44 18.17", "O 14.59 4.40 18.21", "O 9.30 4.39 18.15", "O 16.41 9.43 18.28", "O 11.10 9.43 18.26", "O 17.23 4.38 18.23", "O 11.94 4.39 18.27", "O 15.12 6.83 18.65", "O 9.84 6.82 18.63", "O 15.95 1.80 18.64", "O 10.66 1.79 18.64", "Hf 18.68 5.76 19.30", "Hf 13.37 5.79 19.33", "Hf 19.51 0.74 19.31", "Hf 14.22 0.75 19.32", "Hf 15.13 8.58 19.77", "Hf 9.84 8.54 19.74", "Hf 15.95 3.53 19.75", "Hf 10.66 3.52 19.75", "O 18.70 7.49 20.39", "O 13.40 7.51 20.45", "O 19.50 2.48 20.38", "O 14.21 2.49 20.39", "O 17.38 4.91 20.74", "O 12.09 4.93 20.79", "O 18.23 -0.13 20.77", "O 12.95 -0.14 20.77", "O 14.73 4.91 20.91", "O 9.44 4.91 20.87", "O 15.58 -0.12 20.88", "O 10.29 -0.14 20.84", "O 16.06 7.48 21.21", "O 10.76 7.51 21.24", "O 16.85 2.46 21.22", "O 11.58 2.47 21.21", "Hf 17.78 8.54 21.87", "Hf 12.48 8.59 21.92", "Hf 18.57 3.53 21.89", "Hf 13.29 3.54 21.92", "Hf 16.00 5.80 22.38", "Hf 10.73 5.78 22.36", "Hf 16.83 0.77 22.37", "Hf 11.59 0.71 22.31", "O 17.76 6.84 23.05", "O 12.45 6.88 23.09", "O 18.60 1.77 22.96", "O 13.32 1.79 22.95", "O 13.76 9.46 23.40", "O 8.51 9.35 23.37", "O 14.53 4.45 23.46", "O 9.27 4.36 23.40", "O 16.40 9.36 23.32", "O 11.12 9.45 23.44", "O 17.19 4.36 23.35", "O 11.92 4.39 23.44", "O 15.07 6.86 23.85", "O 9.87 6.83 23.85", "O 15.94 1.87 23.87", "O 10.69 1.74 23.77", "Hf 18.69 5.74 24.46", "Hf 13.33 5.81 24.54", "Hf 19.50 0.63 24.36", "Hf 14.17 0.81 24.53", "Hf 15.15 8.66 24.91", "Hf 9.94 8.60 25.01", "Hf 15.87 3.59 25.00", "Hf 10.58 3.43 24.94", "O 16.43 7.61 26.29", "O 11.13 7.58 26.41", "O 19.67 2.17 25.62", "O 14.06 2.55 25.65", "O 17.27 5.00 25.73", "O 11.90 4.96 25.92", "O 17.96 0.14 25.62", "O 12.97 -0.11 25.93", "O 14.55 4.95 26.23", "O 9.26 4.63 26.13", "O 15.54 -0.03 25.94", "O 10.13 -0.39 26.09", "O 13.68 7.41 25.95", "O 8.60 7.18 25.90", "O 16.73 2.67 26.60", "O 11.44 2.41 26.51", "Hf 18.09 8.09 27.36", "Hf 12.57 8.90 27.16", "Hf 18.09 4.09 27.37", "Hf 13.03 3.61 27.09", "Hf 15.11 6.58 27.49", "Hf 10.39 5.96 27.32", "Hf 17.01 0.76 27.38", "Hf 9.93 1.25 27.38", "O 17.15 9.82 27.91", "O 13.42 10.95 28.42", "O 18.80 2.18 27.91", "O 11.21 4.34 28.34", "O 14.92 15.38 28.26", "O 11.25 12.50 28.76", "O 14.60 8.74 27.88", "O 8.53 6.00 28.23"]}, "run_times": ["relaxation with r²SCAN (243 atoms): 144 s on 16 vCPUs (AMD EPYC).", "single point with r²SCAN (243 atoms): 1,165 s on 32 vCPUs (AMD EPYC).", "single point with HSE06 (243 atoms): 525 s on one H200.", "single point with LAK (243 atoms): 4,608 s on 32 vCPUs (AMD EPYC).", "single point with PBEsol (243 atoms): 478 s on 32 vCPUs (AMD EPYC)."]}